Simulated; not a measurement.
{"formula": "BiS2", "space_group": "P2_1", "property": "refractive index and optical absorption", "method": {"name": "r²SCAN with spin–orbit coupling, by independent particles, with the shift that would give HSE06's gap without the coupling, and without excitons, local fields or phonons", "program": "dft", "known_error": "In our tests it missed 15 measured gaps of compounds of Tl, Pb or Bi by 0.4 eV on average, mostly too low, and eight refractive indices were 4% too high."}, "notes": ["Each transition is smeared by 0.1 eV, which limits how well an onset is placed.", "Local fields would lower the index and the absorption most for light polarised perpendicular to its layers. In our tests on four layered semiconductors, that index less the one within the layers was 0.2 to 0.6 too high, so a large birefringence may be half the real one, and a small one many times too small or of the wrong sign.", "The remaining notes are on the crystal's structure and ground state.", "Without spin–orbit coupling, the gap in r²SCAN+rVV10 of a compound of Pb, Bi or Po can be far wider than the real one, as it is in PbTe and Bi₂Te₃.", "With spin–orbit coupling a gap in r²SCAN+rVV10 is usually too narrow, so it needn't be nearer the real one than the gap without."], "caution": "The crystal's structure or ground state is in some doubt; see the notes after the results.", "structure": {"cell": {"a": 4.028, "b": 10.156, "c": 7.313, "beta": 106.03}, "sites": [["Bi", "2a", 0.0583, 0, 0.1192], ["Bi", "2a", 0.2796, 0.7647, 0.5584], ["S", "2a", 0.0838, 0.2538, 0.1693], ["S", "2a", 0.2958, 0.509, 0.591], ["S", "2a", 0.37, 0.2277, 0.7403], ["S", "2a", 0.4186, 0.0368, 0.8396]], "relaxed_in": "r²SCAN+rVV10", "starting_structure": "a guess, made by putting other elements into another crystal's structure, and relaxing or resizing it with learned potentials"}, "values": {"refractive_index_at_long_wavelengths": 3.67, "electronic_permittivity": 13.4, "refractive_index_at_589_nm": 4.4, "refractive_index_at_589_nm_by_polarisation": {"along b": 4.12, "along a": 4.5, "perpendicular to the ab plane": 4.6}, "birefringence_at_long_wavelengths": 0.237, "birefringence_at_589_nm": 0.486, "abbe_number": null, "onset_of_direct_absorption_at_1_per_μm_eV": 1.17, "onset_above_band_gap_eV": 0.15, "onset_of_direct_absorption_at_10_per_μm_eV": 1.59, "direct_absorption_at_589_nm_per_μm": 22, "efficiency_of_an_ideal_solar_cell_0.5_μm_thick_by_direct_absorption_percent": 27.9}, "ground_state": {"method": "r²SCAN+rVV10", "program": "dft", "energy_above_hull_meV_per_atom": 22, "magnetic_order": "none"}, "notes_on_the_results": {"notes": ["Every transition is moved up by 0.35 eV, which without the coupling would make the least direct gap 1.53 eV, as in HSE06. The coupling narrows r²SCAN's least direct gap by 0.43 eV, to 0.75 eV, which the shift makes 1.10 eV. It narrows r²SCAN's band gap by 0.50 eV, and the same change turns the 1.52 eV in HSE06 into 1.02 eV.", "The polarisations' onsets lie close together: their spread, from where one reaches 1 per μm to where all do, is 0.03 eV.", "Up to 8 eV, the mean ε₂, smoothed, has peaks of 16 at 3.0 eV and 14 at 3.9 eV.", "Light of 589 nm lies above the direct gap, so the index there is the real part of a complex one, which we haven't tested and which can change fast with the wavelength. The mean index doesn't rise from 656 nm to 486, where it is 4.31 and 4.09, so it has no Abbe number.", "Sunlight (AM1.5G) offers 47.2 mA/cm² above the band gap of 1.02 eV, of which a film 500 nm thick on a mirror, with no reflection at its front, absorbs 41.8 by direct transitions. With only the radiative loss of a perfect absorber with that gap, a film's efficiency would be 27.9%.", "Without the coupling, by the same functional and shift, absorption would reach 1 per μm at 1.60 eV, which is 0.08 eV above its band gap of 1.52 eV; the spread between polarisations would be 0.29 eV; at 589 nm the absorption would be 13 per μm and the index 4.18; a film's efficiency would be 28.7%.", "The remaining notes are on the crystal's structure and ground state.", "The crystal's structure is within 0.1 Å of space group Cmc2_1.", "Another structure of this formula, one from the Materials Project in space group C2/m, lies 11 meV per atom below the crystal."]}, "run_times": {"this_property": ["r²SCAN single point, 2 runs (12 atoms): 14 s (40 k-points) and 28 s (150 k-points) on 4 vCPUs (AMD EPYC).", "r²SCAN single point with band energies (12 atoms, 40 k-points, bands at 89 k-points): 11 s on 16 vCPUs (AMD EPYC).", "r²SCAN single point with band energies, 2 runs (12 atoms, 40 k-points): 19 s (bands at 21 k-points) and 20 s (bands at 27 k-points) on 4 vCPUs (AMD EPYC).", "HSE06 single point with band energies (12 atoms, 56 k-points, bands at 6 k-points): 40 s on 16 vCPUs (AMD EPYC).", "r²SCAN+SOC single point with band energies (12 atoms, 40 k-points, with a search for the band edges over many further k-points): 42 s on 16 vCPUs (AMD EPYC).", "r²SCAN+SOC single point with independent-particle optics (12 atoms, 144 k-points, 1,152-point k-mesh for the optics, 108 empty bands): 38 min on 16 vCPUs (AMD EPYC).", "r²SCAN single point with independent-particle optics (12 atoms, 144 k-points, 1,152-point k-mesh for the optics, 54 empty bands): 5.3 min on 16 vCPUs (AMD EPYC).", "r²SCAN single point with independent-particle optics (12 atoms, 56 k-points, 54 empty bands): 10 min on 4 vCPUs (AMD EPYC).", "Together these used 13 vCPU-hours."]}}